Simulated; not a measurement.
{"material": "amorphous SiO₂/largely crystalline HfO₂ with an oxide layer of 75% Ga and 25% Te", "family": "dipole layers between amorphous silica and largely crystalline hafnia", "design": {"dopant": "Te", "codopant": "Ga", "share": 75}, "added_cations_1e14_per_cm2": {"Ga": 5.44, "Te": 1.81}, "method": "Learned potentials made this structure. NEP89 quenched the two films, and PET-MAD relaxed them, and then, with every mass set to 25 u, melted the middle of the stack at 5000 K, held it at 3200 K for 4.5 ps, cooled it to 1400 K in 9 ps and then to 100 K, and relaxed it. r²SCAN at 500 eV (PAW, Γ point, dipole correction) then relaxed it for up to 12 steps, towards 0.12 eV/Å. Atoms tagged 0 stayed where the potentials put them, and those tagged 2 moved as one body. The undoped stacks' and crystalline oxides' values were calculated beforehand in the DFT code, with the same PAW files. A threshold shift is the vacuum step of a blank, which is the same stack with a layer of HfO₂, less this stack's.", "check_against_measurements": "This method missed its check: for six elements, differences between mean shifts were 0.32 V off, where 0.25 was allowed and predicting no change gives 0.44. That supports a large change's direction, and not its size. The other quantities are unchecked. No measured shift was compared for Ga. No measured shift was compared for Te.", "limits": "There is no silicon channel, gate metal or fixed charge, and the layer was put at the interface by hand. The potentials have no explicit long-range electrostatics. PET-MAD's energies favour large dipoles more than r²SCAN's do, so it probably exaggerates differences between layers. The slab's free faces can set its gap. The melt's height is fixed by an assumed volume for each oxide, which the added thickness mostly repeats.", "note": "This is one small glass. Its step scatters from glass to glass by 0.6 to 1.2 V, depending on the layer, so only the mean of many is a prediction. A state's shares are as the DFT code divides it among the atoms, and another division would give other shares.", "zero_of_the_shifts": "The blank only adds HfO₂ to HfO₂, which should shift nothing, yet its vacuum step lies 0.26 ± 0.05 V from that of the stack with no layer, for an unknown cause. So the zero of these shifts is unsure by about that much, and those from the blank were mostly more negative than the measured ones. This layer's mean shift is negative from the blank and positive from the stack with no layer, so the calculation doesn't show which way it moves a threshold.", "threshold_shift_of_all_cells_V": {"mean": -0.071, "standard_error": 0.067, "cells": 128, "mean_from_the_stack_with_no_layer": 0.193}, "r2SCAN": {"vacuum_step_hafnia_less_silica_eV": -1.772, "slab_gap_eV": 3.801, "highest_filled_state_shares": {"O": 0.88, "Si": 0.01, "Hf": 0.0, "Ga": 0.01, "Te": 0.11}, "lowest_empty_state_shares": {"O": 0.48, "Si": 0.01, "Hf": 0.02, "Ga": 0.04, "Te": 0.45}, "threshold_shift_V": 0.35, "largest_force_left_eV_per_angstrom": 0.83, "dopants": {"Ga": {"effective_coordination_number": 3.91, "oxygen_bond_angstrom": 1.848, "share_of_its_oxygens_on_Si": 0.55, "share_of_its_oxygens_on_Hf": 0.35}, "Te": {"effective_coordination_number": 3.02, "oxygen_bond_angstrom": 1.925, "share_of_its_oxygens_on_Si": 0.0, "share_of_its_oxygens_on_Hf": 0.2}}, "Si_O_Si_bridges": 42, "oxygens_on_one_Si": 12, "O_O_bonds": 0}, "structure_from_the_learned_potentials": {"cell_angstrom": [10.5, 10.5, 29.0], "elements": "O O Si O O O O O O Si Si O Si Si Si O O O Si O O O Si O O O Si Si O O Si O O O Si O Si O O Si O O O O O Si O Si O Si Si O O Si Si Si O O O O O Si O O O O Si Si O O O O Hf Hf O Hf O O Hf O Hf O O Hf Hf O Hf O Hf O O O O O O Hf O O O O O Hf O Hf O O Hf Hf O O Hf O O O O O O O O O Hf O O O O Hf O O Hf Hf Hf O O Hf O Hf Hf O O O O O Hf O O O Ga O Te O O O O Ga Te O Ga O O Ga O Ga Ga O O", "tags": "100001000111110101000100000111101001000111011101100111001001000100101010111212121111222121222211111122111121212122212122121122121111222222221122111111111111111111111", "positions_angstrom": [[5.203, 4.567, 10.2], [2.27, 1.735, 8.446], [4.449, 5.534, 6.248], [8.019, 7.15, 5.256], [8.524, 3.012, 6.48], [10.284, 4.879, 10.585], [5.318, 6.712, 5.507], [0.569, 9.319, 8.696], [6.514, 10.289, 7.746], [2.904, 0.741, 9.651], [9.311, 9.836, 16.122], [5.751, 8.556, 9.707], [1.087, 1.773, 11.647], [3.676, 0.292, 14.792], [6.81, 8.898, 8.563], [8.069, 6.468, 11.124], [5.598, 1.404, 5.883], [8.325, 9.061, 9.194], [6.651, 0.181, 6.148], [6.735, 7.722, 7.453], [9.37, 0.597, 7.899], [3.944, 0.948, 13.297], [8.494, 4.187, 7.593], [1.124, 5.967, 8.371], [9.398, 8.479, 6.946], [2.342, 7.92, 7.224], [1.857, 1.486, 6.858], [9.523, 3.484, 10.244], [4.238, 1.1, 10.524], [2.137, 5.616, 11.036], [7.196, 3.081, 12.333], [7.057, 4.287, 8.293], [3.94, 4.811, 12.542], [2.818, 5.676, 6.154], [5.484, 4.293, 8.638], [1.529, 4.742, 13.649], [4.62, 2.615, 6.381], [8.17, 0.663, 5.711], [8.886, 5.684, 7.176], [5.013, 8.367, 11.141], [10.234, 9.125, 14.929], [5.373, 6.869, 11.691], [1.88, 10.378, 6.626], [3.408, 8.427, 11.087], [10.375, 2.218, 10.702], [0.836, 5.947, 9.999], [4.791, 5.529, 7.843], [2.378, 4.52, 12.319], [5.472, 9.709, 11.98], [1.972, 9.331, 7.859], [1.638, 6.504, 6.905], [8.102, 3.286, 10.978], [7.98, 2.796, 16.879], [5.261, 5.246, 11.694], [9.27, 1.555, 6.576], [6.573, 7.714, 5.834], [0.52, 7.412, 10.617], [0.367, 1.914, 6.299], [4.869, 4.063, 5.648], [6.173, 1.824, 12.107], [4.868, 2.918, 7.982], [9.285, 6.987, 6.294], [3.149, 9.836, 8.851], [6.43, 4.501, 12.512], [9.59, 3.572, 8.621], [6.321, 9.27, 5.361], [4.946, 0.769, 11.987], [9.541, 9.507, 8.202], [1.796, 0.572, 10.831], [3.066, 2.214, 6.061], [2.114, 3.029, 11.761], [0.346, 6.641, 5.903], [4.835, 4.189, 19.591], [8.471, 4.689, 19.651], [10.244, 0.512, 20.203], [3.22, 0.749, 22.207], [8.69, 0.88, 18.229], [8.47, 9.841, 21.728], [5.206, 9.774, 19.567], [6.719, 7.436, 23.742], [10.154, 2.308, 17.387], [7.199, 5.193, 15.52], [10.036, 3.83, 15.804], [6.833, 1.829, 18.219], [10.22, 5.997, 22.218], [3.216, 4.623, 23.692], [8.473, 3.332, 23.315], [6.467, 7.688, 16.524], [4.971, 8.584, 23.313], [6.75, 0.602, 20.063], [1.471, 7.113, 21.926], [4.968, 1.868, 21.922], [4.97, 7.115, 21.924], [3.218, 9.873, 23.675], [10.146, 8.488, 19.809], [8.656, 9.852, 19.551], [1.752, 8.226, 18.489], [9.951, 3.395, 19.139], [1.236, 0.697, 18.094], [5.745, 0.034, 17.737], [10.218, 7.435, 23.741], [3.22, 5.996, 22.219], [1.379, 7.553, 13.391], [1.438, 4.333, 19.545], [2.244, 9.918, 14.744], [3.057, 3.092, 19.725], [6.719, 5.999, 22.216], [2.982, 1.799, 17.945], [10.224, 2.183, 23.735], [10.114, 0.813, 15.935], [8.47, 8.587, 23.313], [4.918, 2.608, 18.176], [8.475, 4.591, 21.736], [1.474, 1.867, 21.916], [1.465, 9.839, 21.728], [6.912, 3.354, 19.546], [6.722, 9.879, 23.685], [7.002, 8.583, 19.452], [4.975, 9.84, 21.729], [10.225, 4.625, 23.693], [1.318, 9.864, 19.584], [3.22, 2.179, 23.742], [6.633, 5.772, 20.116], [1.428, 5.711, 18.121], [4.966, 4.589, 21.736], [4.969, 3.332, 23.317], [8.432, 6.192, 18.218], [6.72, 4.626, 23.687], [3.172, 6.807, 17.962], [6.417, 6.934, 18.442], [10.415, 7.127, 18.279], [3.194, 5.635, 20.037], [8.468, 7.116, 21.924], [10.222, 0.748, 22.209], [6.72, 2.186, 23.738], [1.47, 8.583, 23.313], [6.72, 0.75, 22.21], [3.222, 7.433, 23.744], [10.219, 9.877, 23.684], [8.471, 1.867, 21.922], [4.847, 9.744, 15.044], [3.32, 0.207, 19.733], [1.473, 3.332, 23.314], [1.47, 4.588, 21.733], [3.427, 1.327, 16.031], [9.313, 5.906, 13.857], [8.218, 3.654, 15.25], [7.372, 7.587, 13.728], [8.932, 7.342, 12.405], [8.041, 2.819, 13.68], [10.266, 5.782, 20.07], [0.374, 6.758, 16.04], [4.91, 5.529, 18.057], [0.336, 5.269, 14.885], [8.039, 6.857, 15.365], [3.035, 7.386, 16.144], [0.623, 0.213, 14.422], [0.513, 1.294, 13.06], [4.615, 8.041, 18.78], [1.99, 7.624, 11.745], [9.439, 8.943, 17.488], [6.152, 9.512, 16.191], [1.624, 7.977, 15.127], [1.552, 3.157, 17.661], [7.798, 10.057, 15.681]]}, "structure_after_r2SCAN": {"cell_angstrom": [10.5, 10.5, 29.0], "elements": "O O Si O O O O O O Si Si O Si Si Si O O O Si O O O Si O O O Si Si O O Si O O O Si O Si O O Si O O O O O Si O Si O Si Si O O Si Si Si O O O O O Si O O O O Si Si O O O O Hf Hf O Hf O O Hf O Hf O O Hf Hf O Hf O Hf O O O O O O Hf O O O O O Hf O Hf O O Hf Hf O O Hf O O O O O O O O O Hf O O O O Hf O O Hf Hf Hf O O Hf O Hf Hf O O O O O Hf O O O Ga O Te O O O O Ga Te O Ga O O Ga O Ga Ga O O", "tags": "100001000111110101000100000111101001000111011101100111001001000100101010111212121111222121222211111122111121212122212122121122121111222222221122111111111111111111111", "positions_angstrom": [[5.248, 4.594, 10.197], [2.27, 1.735, 8.446], [4.449, 5.534, 6.248], [8.019, 7.15, 5.256], [8.524, 3.012, 6.48], [10.421, 4.867, 10.59], [5.318, 6.712, 5.507], [0.569, 9.319, 8.696], [6.514, 10.289, 7.746], [2.993, 0.764, 9.599], [9.389, 10.236, 15.74], [5.724, 8.558, 9.661], [1.322, 1.927, 11.506], [3.794, 0.422, 14.507], [6.81, 8.898, 8.563], [8.182, 6.564, 10.883], [5.598, 1.404, 5.883], [8.326, 9.07, 9.202], [6.651, 0.181, 6.148], [6.735, 7.722, 7.453], [9.37, 0.597, 7.899], [3.98, 1.041, 13.01], [8.494, 4.187, 7.593], [1.124, 5.967, 8.371], [9.398, 8.479, 6.946], [2.342, 7.92, 7.224], [1.857, 1.486, 6.858], [9.623, 3.497, 10.229], [4.397, 1.136, 10.341], [2.333, 5.72, 10.859], [7.316, 3.167, 12.287], [7.057, 4.287, 8.293], [4.068, 4.9, 12.503], [2.818, 5.676, 6.154], [5.484, 4.293, 8.638], [1.561, 4.662, 13.301], [4.62, 2.615, 6.381], [8.17, 0.663, 5.711], [8.886, 5.684, 7.176], [5.1, 8.452, 11.141], [10.022, 9.485, 14.394], [5.456, 6.945, 11.656], [1.88, 10.378, 6.626], [3.504, 8.597, 11.198], [10.498, 2.236, 10.659], [0.914, 5.955, 9.976], [4.791, 5.529, 7.843], [2.565, 4.556, 12.088], [5.663, 9.817, 11.863], [1.972, 9.331, 7.859], [1.638, 6.504, 6.905], [8.203, 3.31, 10.93], [8.403, 3.333, 16.717], [5.39, 5.324, 11.656], [9.27, 1.555, 6.576], [6.573, 7.714, 5.834], [0.586, 7.415, 10.618], [0.367, 1.914, 6.299], [4.869, 4.063, 5.648], [6.278, 1.931, 12.04], [4.868, 2.918, 7.982], [9.285, 6.987, 6.294], [3.149, 9.836, 8.851], [6.583, 4.605, 12.443], [9.59, 3.572, 8.621], [6.321, 9.27, 5.361], [5.089, 0.857, 11.81], [9.541, 9.507, 8.202], [1.936, 0.599, 10.821], [3.066, 2.214, 6.061], [2.386, 3.147, 11.326], [0.346, 6.641, 5.903], [5.251, 4.484, 19.151], [8.856, 4.937, 19.159], [10.642, 0.805, 19.743], [3.63, 1.049, 21.745], [9.042, 1.239, 17.821], [8.879, 10.141, 21.266], [5.577, 10.066, 19.156], [7.128, 7.736, 23.28], [10.539, 2.676, 16.956], [7.479, 5.546, 15.135], [10.365, 4.307, 15.455], [7.179, 2.136, 17.819], [10.629, 6.297, 21.756], [3.625, 4.923, 23.23], [8.882, 3.632, 22.853], [6.784, 8.031, 16.128], [5.38, 8.884, 22.85], [7.131, 0.907, 19.608], [1.88, 7.413, 21.464], [5.378, 2.167, 21.459], [5.38, 7.415, 21.462], [3.627, 10.173, 23.213], [10.559, 8.807, 19.317], [9.048, 10.171, 19.08], [2.157, 8.554, 17.965], [10.386, 3.666, 18.765], [1.627, 1.004, 17.668], [5.933, 0.392, 17.351], [10.628, 7.735, 23.279], [3.629, 6.296, 21.756], [1.746, 7.356, 13.365], [1.803, 4.615, 19.109], [2.364, 9.988, 14.542], [3.463, 3.408, 19.312], [7.128, 6.299, 21.753], [3.368, 2.096, 17.573], [10.633, 2.482, 23.273], [10.37, 1.095, 15.61], [8.879, 8.887, 22.851], [5.297, 2.976, 17.683], [8.884, 4.891, 21.273], [1.883, 2.167, 21.454], [1.875, 10.138, 21.266], [7.253, 3.612, 19.202], [7.132, 10.179, 23.222], [7.377, 8.909, 19.03], [5.385, 10.14, 21.267], [10.634, 4.925, 23.23], [1.717, 10.164, 19.12], [3.629, 2.479, 23.28], [7.061, 6.06, 19.669], [1.808, 6.018, 17.719], [5.375, 4.889, 21.274], [5.379, 3.632, 22.854], [8.812, 6.482, 17.757], [7.13, 4.926, 23.224], [3.581, 7.059, 17.661], [6.826, 7.252, 18.035], [10.781, 7.432, 17.821], [3.601, 5.949, 19.6], [8.878, 7.416, 21.462], [10.631, 1.048, 21.746], [7.129, 2.485, 23.276], [1.88, 8.882, 22.851], [7.129, 1.05, 21.748], [3.632, 7.733, 23.282], [10.629, 10.177, 23.221], [8.881, 2.166, 21.46], [4.94, 9.846, 14.739], [3.7, 0.541, 19.341], [1.882, 3.631, 22.852], [1.88, 4.887, 21.271], [3.642, 1.526, 15.663], [9.567, 6.356, 13.421], [8.558, 4.047, 14.997], [7.505, 7.884, 13.395], [8.964, 7.709, 12.005], [8.182, 2.952, 13.624], [10.621, 6.073, 19.611], [0.735, 7.2, 15.72], [5.342, 5.836, 17.658], [0.655, 5.776, 14.378], [8.303, 7.204, 14.979], [3.645, 7.431, 15.774], [0.747, 0.318, 14.099], [0.977, 1.713, 13.043], [4.999, 8.327, 18.423], [2.129, 7.625, 11.64], [9.614, 9.28, 17.063], [6.313, 9.826, 15.834], [2.229, 8.116, 14.942], [1.948, 3.464, 17.246], [7.868, 10.664, 15.478]]}, "run_times": ["melt and quench of 2 cells with the learned potential PET-MAD, 64 runs (165 atoms): 2,039 to 6,008 s each on 4 vCPUs (AMD EPYC, Intel Xeon).", "r²SCAN relaxation, 128 runs (165 atoms): 120 to 684 s each on 16 vCPUs (AMD EPYC, Intel Xeon).", "HSE06 single point, 4 runs (165 atoms): 611 to 783 s each on 16 vCPUs (AMD EPYC)."]}